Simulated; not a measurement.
{"property": "the equilibrium shape of a monolayer island, and the repulsion between steps, from series of vicinal faces", "crystal": "NiSi₂, in the fluorite structure", "terrace": "(111)", "series": ["Steps on NiSi₂(111), by the step's direction"], "method": "Plane-wave PAW DFT in VASP 6.6.1, in r²SCAN+rVV10, PBEsol, RPBE and LDA, with the datasets Si and Ni (made for PBE), a cutoff of 400 eV and 0.3 eV of first-order Methfessel–Paxton smearing, from which the energies are extrapolated to none. In rVV10, b is 11.95. PBEsol relaxed the atoms, keeping their symmetry, until no force passed 0.010 eV/Å, with rough real-space projectors and 9 to 36 k-points in the whole zone. Each method's energy is a single point on that structure, stretched to the method's own bulk lattice, on 44 to 198 k-points in PBEsol and as dense a mesh in the others. Each slab's energy includes a small correction for the truncation of its Ewald sum. The runs have no spin. There is no spin–orbit, zero-point or thermal term. No reconstruction was tried, though some real faces and edges have one. The slabs are about 18 Å thick.", "definitions": "A step's energy is that of a vicinal face, which is a regular staircase of steps one layer high, less that of its terraces, from flat slabs, for each length of step. Where an edge can end in several ways the lowest of those compared counts, with the chemical potentials midway between the pure elements' limits. Elastic and dipolar forces between steps add a strength over the squared width to the lone step's energy. The fit takes that form. Its ± adds in quadrature its standard error, from few points, and its change when the terraces' energy comes from the two flat slabs of the nearest thicknesses in place of a line through all. It leaves out other errors that the points share. These terraces are narrow, and electronic interactions, which can have either sign, may outweigh that term, so a strength isn't resolved if it's within about three errors of zero, or if the energies change little more with the width than in the numerical checks. The ratios and the shape use each step's widest terraces, and not the fit. The shape is Wulff's construction for a large island one layer high at 0 K, from these directions alone. At real temperatures kinks round its corners.", "known_errors": "This method missed our check against eight ratios of step energies from measured island shapes, which are at finite temperature. r²SCAN+rVV10's median error was 14% (PBEsol 12%, LDA 10%, RPBE 21%), against our mark of 5%, and 15% for guessing that all steps are alike. It was within 7% on Cu(111), Cu(100), Al(111) and Pb(111), and 22% high on Pt(111). Those figures are for Al's first slabs, which were 18 Å thick. At 24 Å, with a denser k-mesh and wider smearing, r²SCAN+rVV10's ratio for Al(111) goes from 3% low to 7% low, which puts the wrong step lowest. In PBEsol tests, steps' energies on Cu(111), Cu(100), Ru(0001), Mo(110) and Ir(111) stayed within ±1.5% in slabs 16 to 24 Å thick. Al's were up to 17% higher at 18 Å than at 24 Å with a denser k-mesh and wider smearing. From 24 to 36 Å, four of Al's then stayed within ±3%. One on Ir(110) varied by ±9% from 18 to 30 Å, one on Pb(100) by ±10% from 18 to 24 Å, and one on Pb(111) by ±13% from 18 to 36 Å. On wide terraces of Cu and Ag, a k-mesh 1.7 times as dense each way moved them by 1 to 3%. So a ratio within about 5% of one isn't resolved.", "steps": {"the A step (close-packed, with a square microfacet)": {"vicinal_faces": ["(113)", "(112)", "(335)", "(223)"], "terraces'_widths_in_PBEsol_ang": [5.5, 8.8, 12.1, 15.4], "energies_meV_per_ang": {"r²SCAN+rVV10": [169.4, 207.2, 191.8, 188.6], "PBEsol": [174.1, 211.3, 197.0, 194.7], "RPBE": [127.6, 161.6, 147.9, 146.8], "LDA": [184.2, 221.7, 207.1, 204.4]}, "each_one's_largest_change_in_PBEsol_on_a_thinner_slab_or_a_coarser_k_mesh_meV_per_ang": [3.3, 2.4, 5.5, 7.5], "fitted_lone_step's_energy_meV_per_ang": {"r²SCAN+rVV10": "200.7 ± 14.1", "PBEsol": "206.1 ± 13.8", "RPBE": "156.8 ± 13.2", "LDA": "216.1 ± 14.0"}, "fitted_strength_of_repulsion_meV_ang": {"r²SCAN+rVV10": "-798 ± 635", "PBEsol": "-834 ± 604", "RPBE": "-787 ± 576", "LDA": "-817 ± 612"}, "sides_that_symmetry_makes_alike": 3, "share_of_the_island's_outline_percent": {"r²SCAN+rVV10": 0, "PBEsol": 0, "RPBE": 0, "LDA": 0}}, "the B step (close-packed, with a triangular microfacet)": {"vicinal_faces": ["(110)", "(331)", "(221)", "(553)"], "terraces'_widths_in_PBEsol_ang": [4.4, 7.7, 11.0, 14.3], "energies_meV_per_ang": {"r²SCAN+rVV10": [107.8, 109.5, 93.5, 95.6], "PBEsol": [108.6, 111.2, 97.4, 99.0], "RPBE": [74.2, 83.7, 71.0, 71.5], "LDA": [116.6, 117.1, 102.8, 104.6]}, "each_one's_largest_change_in_PBEsol_on_a_thinner_slab_or_a_coarser_k_mesh_meV_per_ang": [3.3, 3.8, 5.6, 10.6], "fitted_lone_step's_energy_meV_per_ang": {"r²SCAN+rVV10": "96.3 ± 9.1", "PBEsol": "99.9 ± 9.0", "RPBE": "74.4 ± 9.3", "LDA": "105.1 ± 9.0"}, "fitted_strength_of_repulsion_meV_ang": {"r²SCAN+rVV10": "259 ± 216", "PBEsol": "200 ± 200", "RPBE": "36 ± 221", "LDA": "252 ± 195"}, "sides_that_symmetry_makes_alike": 3, "share_of_the_island's_outline_percent": {"r²SCAN+rVV10": 97, "PBEsol": 98, "RPBE": 100, "LDA": 97}}, "the open step along [11-2]": {"vicinal_faces": ["(021)", "(132)", "(375)", "(597)"], "terraces'_widths_in_PBEsol_ang": [3.8, 7.6, 9.5, 13.3], "energies_meV_per_ang": {"r²SCAN+rVV10": [186.5, 178.7, 177.7, 161.9], "PBEsol": [175.3, 183.1, 179.4, 168.0], "RPBE": [119.0, 138.5, 136.5, 125.8], "LDA": [182.0, 192.0, 186.6, 177.0]}, "each_one's_largest_change_in_PBEsol_on_a_thinner_slab_or_a_coarser_k_mesh_meV_per_ang": [3.0, 0.5, 1.5, 1.1], "fitted_lone_step's_energy_meV_per_ang": {"r²SCAN+rVV10": "169.3 ± 8.9", "PBEsol": "176.2 ± 8.9", "RPBE": "135.6 ± 9.2", "LDA": "184.9 ± 8.8"}, "fitted_strength_of_repulsion_meV_ang": {"r²SCAN+rVV10": "268 ± 171", "PBEsol": "8 ± 175", "RPBE": "-226 ± 179", "LDA": "-20 ± 171"}, "sides_that_symmetry_makes_alike": 6, "share_of_the_island's_outline_percent": {"r²SCAN+rVV10": 3, "PBEsol": 2, "RPBE": 0, "LDA": 3}}}, "lowest_step": {"r²SCAN+rVV10": "the B step (close-packed, with a triangular microfacet)", "PBEsol": "the B step (close-packed, with a triangular microfacet)", "RPBE": "the B step (close-packed, with a triangular microfacet)", "LDA": "the B step (close-packed, with a triangular microfacet)"}, "ratios_of_energies_to_that_of_the B step (close-packed, with a triangular microfacet)": {"the A step (close-packed, with a square microfacet)": {"r²SCAN+rVV10": 1.97, "PBEsol": 1.97, "RPBE": 2.05, "LDA": 1.95}, "the open step along [11-2]": {"r²SCAN+rVV10": 1.69, "PBEsol": 1.7, "RPBE": 1.76, "LDA": 1.69}}, "island's_greatest_width_divided_by_its_least": {"r²SCAN+rVV10": 1.15, "PBEsol": 1.15, "RPBE": 1.15, "LDA": 1.15}, "bulk_lattices_ang": {"r²SCAN+rVV10": {"a": 5.376}, "PBEsol": {"a": 5.392}, "RPBE": {"a": 5.476}, "LDA": {"a": 5.363}}, "doubts": ["Some of these results are doubtful; see the notes after them."], "notes_on_the_results": {"doubts": ["Of the (553) face: A numerical check moves PBEsol's 377 meV by 40 meV, so the values may be off by about as much. The thinner slab moves PBEsol's dipole of -0.141 debye by 0.039, so the dipoles are only rough.", "Of the (021) face: Of the second ending: The thinner slab moves PBEsol's dipole of 0.052 debye by 0.050, so the dipoles are only rough."]}, "run_times": ["r²SCAN+rVV10 fit of a bulk lattice, in VASP, 3 runs (1 to 3 atoms): 257 to 470 s each on 16 vCPUs (AMD EPYC).", "PBEsol fit of a bulk lattice, in VASP, 3 runs (1 to 3 atoms): 43 to 123 s each on 16 vCPUs (AMD EPYC).", "RPBE fit of a bulk lattice, in VASP, 3 runs (1 to 3 atoms): 58 to 82 s each on 16 vCPUs (AMD EPYC, Intel Xeon).", "LDA fit of a bulk lattice, in VASP, 3 runs (1 to 3 atoms): 60 to 122 s each on 16 vCPUs (AMD EPYC, Intel Xeon).", "PBEsol relaxation of a slab, in VASP, 24 runs (9 to 30 atoms): 129 to 947 s each on 16 vCPUs (AMD EPYC).", "r²SCAN+rVV10 single point of a slab, in VASP, 25 runs (9 to 30 atoms): 263 to 1,868 s each on 16 vCPUs (AMD EPYC, Intel Xeon).", "PBEsol single point of a slab, in VASP, 30 runs (9 to 30 atoms): 83 to 1,731 s each on 16 vCPUs (AMD EPYC, Intel Xeon).", "RPBE single point of a slab, in VASP, 12 runs (9 to 30 atoms): 113 to 720 s each on 16 vCPUs (AMD EPYC, Intel Xeon).", "LDA single point of a slab, in VASP, 12 runs (9 to 30 atoms): 104 to 1,125 s each on 16 vCPUs (AMD EPYC, Intel Xeon).", "PBEsol relaxation of a slab, in VASP, 54 runs (32 to 122 atoms): 205 to 5,649 s each on 32 vCPUs (AMD EPYC, Intel Xeon).", "r²SCAN+rVV10 single point of a slab, in VASP, 54 runs (32 to 122 atoms): 318 to 21,785 s each on 32 vCPUs (AMD EPYC, Intel Xeon).", "PBEsol single point of a slab, in VASP, 84 runs (32 to 122 atoms): 224 to 8,412 s each on 32 vCPUs (AMD EPYC, Intel Xeon).", "RPBE single point of a slab, in VASP, 30 runs (34 to 122 atoms): 349 to 9,281 s each on 32 vCPUs (AMD EPYC, Intel Xeon).", "LDA single point of a slab, in VASP, 30 runs (34 to 122 atoms): 530 to 8,164 s each on 32 vCPUs (AMD EPYC, Intel Xeon)."]}